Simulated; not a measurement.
{"title": "A matched pair for the selective deposition of Ru: Ru(PhEt)(Et-chd), with no inhibitor, on TiSi₂(001) and on SiO₂", "precursor": "Ru(PhEt)(Et-chd) [(1-ethyl-1,4-cyclohexadiene)(ethylbenzene)ruthenium]", "co-reactant": "H₂ [hydrogen]", "series": ["Selective deposition: Ru(PhEt)(Et-chd) [(1-ethyl-1,4-cyclohexadiene)(ethylbenzene)ruthenium], with no inhibitor, on two surfaces. The first is each member in turn, and the second is amorphous SiO₂ with 4.1 OH per nm²", "Selective deposition: each precursor, with no inhibitor, on two surfaces. The first is bare C54-TiSi₂(001), and the second is amorphous SiO₂ with 4.1 OH per nm²"], "method": "Plane-wave PAW DFT, on periodic slabs. Learned potentials quenched any glass and proposed the poses and paths, and r²SCAN+rVV10 refined the lowest, so it gives the structures, bond lengths and charges. The other functionals' energies are single points on those structures, with hybrids only where the slab has a gap. A lower pose or path may exist, and only a few sorts of first reaction were searched.", "known_errors": "Such calculations failed our test of whether they predict a measured selectivity. A kinetic rule, which we fixed beforehand, turned their energies into a call of growth on one surface, on the other, or with no selectivity. It was right for 22 of 50 published cases (44%), where always saying “no selectivity” is right for 25. Of the 25 selective cases it got 6 and had 3 backwards, and it called 9 of the other 25 selective. Where all the functionals agreed it was right for 19 of 38. On 24 further cases it got 11, as does that same guess. This tests the slabs, the energies and that rule together, and says nothing of any one energy's accuracy. The simpler comparisons of rates that are given here weren't tested themselves, and neither they nor the methods' agreement should be read as a forecast of whether or where a film grows. Each surface is one small, ideal patch, which is taken to stay as it is. A rate is that of the most reactive site that was found, however scarce, so a face with few such sites can seem as reactive as one with many. Steps, grain boundaries, dirt, later reactions, the precursor's decomposition in the gas and the growth of nuclei are left out, so a ratio of first steps' rates isn't a film's selectivity. This method's transition states missed our check against measurements: r²SCAN+rVV10 put 18 of 19, mostly of small molecules on silicon and metals, lower against the gas than experiments do, and was off by 0.38 eV on average (76% of their mean size, or 3.7 decades in a rate at 250 °C), and rev-vdW-DF2 by 0.30 eV (59%). A second check judged r²SCAN+rVV10's mean errors by pass marks that we fixed beforehand. Its measurements are mostly of small molecules, and its desorptions mostly of weakly bound ones, near 200 K. The 55 free-energy barriers to desorption from metals were 22% off, mostly too high, which passes, but is no better than guessing one value for all (rev-vdW-DF2 was 30% off, mostly too low, and misses). Without Au and Ag r²SCAN+rVV10's error is 32%, which would miss. The 31 on bare oxides and graphite were 18% off, which passes (rev-vdW-DF2 was 29% off, and misses). The 20 prefactors of desorption were 1.5 decades off, mostly too high, which only just passes, but is no better than guessing one value for all. The 16 free-energy barriers to a first reaction on metals were 26% off, mostly too low, which misses (rev-vdW-DF2 was 26% off, mostly too low, and misses). The 14 free-energy barriers to a layer's decomposition on metals were 51% off, mostly too high, which misses, and is no better than guessing one value for all (rev-vdW-DF2 was 50% off, and misses). The worst was four times too high, in a perfect layer that left its fragments no free site, and 3 more layers gave no value. The 10 chances that a precursor reacts at a collision were 4.2 decades off, too high in 8, which misses, and is no better than guessing one value for all (rev-vdW-DF2 was 4.0 decades off, too high in 8, and misses). About half of those references are our estimates from the dose that saturates a face, whereas the calculation is for its best site. The 12 chances that H₂ or CH₄ reacts at a collision with a metal were 1.6 decades off, too high in 12, which passes (rev-vdW-DF2 was 1.0 decades off, too high in 10, and passes). The 43 full layers' densities were 27% off, which misses. On metals the outcome was right for 42 of 43 molecules that react on heating, and 18 of 27 that leave whole, which misses. Another 5 of its slowest cases hadn't ended. No rate was checked for a precursor of Mo, Ru or Hf, on a native oxide, or for any precursor on a layer. The TiSi₂(001) slab isn't in its lowest form. The values here count from the slab as it was prepared, unless they say otherwise. We didn't test whether a state has taken a lower form. The SiO₂ slab isn't in its lowest form. The values here count from the slab as it was prepared, unless they say otherwise.", "definitions": "Energies are electronic ones, in eV, with no zero-point term. A binding energy, a top and a reaction energy count from the surface and the molecule apart, and are negative where they lie lower. A reaction's top is its highest saddle, or what stands in for one, and its products may lie higher still. Its barrier is that top above the whole molecule's bound state, as it's given. No barrier was searched between that state and the gas or a path's start, so the desorption barrier is taken as the binding's size. A reaction's values are those of the site where its path was followed, and its product may lie lower at another. A table of the fastest reaction's rates takes each method's own fastest at each temperature. A star marks what is bound to the surface, and ·H a molecule or ligand that has taken up a hydrogen.", "rates": {"about": "Rates are by transition-state theory, from each named method's energies on r²SCAN+rVV10's structures, with a value for each temperature. The spread is the range of the methods' logarithms. rev-vdW-DF2 and optB88-vdW are close kin, so their agreement shows little. Gases are ideal, with their translation, rigid rotation, symmetry number and spin. Calculated vibrations are r²SCAN+rVV10's harmonic ones, of the whole molecule and of the surface's light atoms that it engages. A small imaginary one counts as real, and any under 50 cm⁻¹ is raised to that. Estimated vibrations come from a rule of ours, which turns a gas's rigid motions into soft vibrations and is fitted to calculated ones, so their prefactors are only typical ones. On 919 calculated states, most of them outside that fit, it misses the free energy's thermal part by 12% on average (about 13-fold in a rate at 280 °C), and by far more with bulky ligands, so it's shifted to match a like calculated state where there is one. Where H₂ meets a precursor's fragment, the estimate for a top or an added product is instead the median of the like calculated ones, which misses those by 7% on average. Every site is taken to cover 0.2 nm², to match the calculated one, to ignore its neighbours and to trap each molecule that strikes it while it's empty. Desorption follows from that by detailed balance. “At once” marks a constant over kT/h, about 10¹³ s⁻¹, where this theory fails and no spread is given. A reaction's rate is how fast an unreacted site is converted for good, if that were its only reaction. A product can fall back until its by-product leaves, or until a further step uses it up, which is assumed to take a second. Only the time that a site spends unreacted is counted, so a rate can exceed that step's. An H atom that splits off an arriving molecule on a metal is assumed not to return. The rate includes the wait for a molecule, so it can't exceed the collisions, and methods that all reach that limit may still differ on the barrier. Tunnelling, other conformers and a weakly bound molecule's free gliding are left out, so the spread isn't the whole error. These are single steps on an ideal face, and not rates of growth.", "celsius": [150, 250, 350], "pressures_Pa": {"precursor": 10, "co-reactant": 100}}, "surfaces": {"TiSi₂(001)": {"is": "bare C54-TiSi₂(001)", "note": "This four-layer slab takes a slight (2×1) distortion, which is calculated and not a measured one.", "work_function_eV": {"r²SCAN+rVV10": 3.84}}, "SiO₂": {"is": "amorphous SiO₂ with 4.1 OH per nm²", "note": "This is one patch of 1.5 nm² of one glass, whose sites differ from each other and from other patches'. It has strained small rings, and hollows about 5 Å deep.", "its_form_here": "These are the values of another form of the surface, 0.02 eV below the prepared one in r²SCAN+rVV10, to which it relaxed once a molecule was taken off.", "slab's_band_edges_from_the_vacuum_eV": {"r²SCAN+rVV10": {"highest_filled": -7.92, "lowest_empty": -1.73}, "HSE06-D3(BJ)": {"highest_filled": -8.86, "lowest_empty": -1.54}}}}, "precursor_on_the_clean_surfaces": {"TiSi₂(001)": {"cell": "1.57 nm², 96 atoms before the gas, 3×3 k-points and 510 eV", "doubts": ["Some of these results are doubtful; see the notes after them."], "whole_molecule": {"shortest_distances_Å": {"its Ru to the face's Si": 2.25, "its H to the face's Ti": 1.92, "its C to the face's Ti": 2.41}, "its_most_stretched_bond": "Ru–C, by 82%", "bader_charge_of_the_bound_molecule_e": -1.23, "binding_energy_eV": {"r²SCAN+rVV10": -3.48, "rev-vdW-DF2": -3.22, "optB88-vdW": -3.4, "spread": "0.26 eV (7%)"}, "vibrations": "calculated"}, "fastest_reaction_by_r²SCAN+rVV10_at_250_C": {"equation": "Ru(PhEt)(Et-chd) → Ru(PhEt)* + Et-chd*", "doubts": ["Some of these results are doubtful; see the notes after them."], "sort": "scission of its Ru–Et-chd bond", "lengths_at_its_top_Å": {"Ru–C, parting": 4.56}, "bader_charge_of_the_gas's_atoms_at_its_end_e": -0.97, "vibrations": "calculated", "log10_prefactor_per_second_at_250_C": 10.2, "notes_on_the_results": {"doubts": ["One of its bonds parts where no saddle was located, so its saddle is that of another stage.", "Its saddle is very loose, or another motion's.", "On its path the molecule comes near its periodic image, so the values include that contact.", "Its reaction energy is that of a lower form of the product, to which no way was calculated."]}}, "other_reactions": [{"equation": "Ru(PhEt)(Et-chd) → C₁₆H₂₁Ru* + H*, by C–H scission, with further changes of bonds", "doubts": ["Some of these results are doubtful; see the notes after them."], "notes_on_the_results": {"doubts": ["Bonds other than its own changed too, and the energies include that.", "On its path the molecule comes near its periodic image, so the values include that contact.", "A path with a saddle 0.25 eV lower was passed over, for its poorer product or its other stages."]}}], "notes_on_the_results": {"doubts": ["The bound molecule has a bond far longer than in the gas (Ru–C, by 82%), so it's only loosely called whole. Its binding, and the barriers that count from it, are those of a molecule that has already opened or partly come apart."]}}}, "co_reactant_on_the_clean_surface": {"TiSi₂(001)": {"cell": "1.57 nm², 96 atoms before the gas, 3×3 k-points and 510 eV", "whole_molecule": {"shortest_distances_Å": {"its H to the face's Ti": 2.03}, "its_most_stretched_bond": "H–H, by 6%", "bader_charge_of_the_bound_molecule_e": -0.09, "binding_energy_eV": {"r²SCAN+rVV10": -0.43, "optB88-vdW": -0.37}, "vibrations": "calculated", "desorption": {"log10_prefactor_per_second_at_250_C": 14.7, "log10_rate_constant_per_second": {"r²SCAN+rVV10": [10.8, 11.5, 12.0], "rev-vdW-DF2": [11.2, 11.9, 12.3], "optB88-vdW": [11.5, 12.1, 12.5], "spread": [0.7, 0.6, 0.5]}}}, "fastest_reaction_by_r²SCAN+rVV10_at_250_C": {"equation": "H₂ → H* + H*", "doubts": ["Some of these results are doubtful; see the notes after them."], "sort": "scission of its H–H bond", "lengths_at_its_top_Å": {"H–H, parting": 1.29}, "bader_charge_of_the_gas's_atoms_at_its_end_e": -1.39, "barrier_eV": {"r²SCAN+rVV10": 0.38, "rev-vdW-DF2": 0.41, "optB88-vdW": 0.44, "spread": "0.06 eV (16%)"}, "top_eV": {"r²SCAN+rVV10": -0.05, "rev-vdW-DF2": 0.02, "optB88-vdW": 0.07, "spread": "0.12 eV"}, "reaction_energy_eV": {"r²SCAN+rVV10": -0.54, "rev-vdW-DF2": -0.45, "optB88-vdW": -0.41, "spread": "0.13 eV (24%)"}, "vibrations": "calculated", "log10_prefactor_per_second_at_250_C": 12.5, "notes_on_the_results": {"doubts": ["By r²SCAN+rVV10 at 250 °C its H could return within a second, so its rate holds only if that H is carried off."]}}, "log10_rate_of_the_fastest_reaction_per_site_per_second": {"r²SCAN+rVV10": [4.7, 4.5, 4.4], "rev-vdW-DF2": [3.8, 3.8, 3.8], "optB88-vdW": [3.2, 3.3, 3.4], "spread": [1.5, 1.2, 1.0]}}}, "co_reactant_on_what_the_precursor_leaves_at_250_C": {"SiO₂": {"the_fragment": "It's the product of O–H* + Ru(PhEt)(Et-chd) → O–Ru(PhEt)(Et-chd·H)*. The fragment is taken as given. By r²SCAN+rVV10 at 250 °C and 10 Pa it forms at 10^3.9 s⁻¹ for each site, and falls back at 10^7.6 s⁻¹. That first reaction has doubts of its own. ·H₂ marks a ligand that has taken up two hydrogens. An atom that is called the face's may be the fragment's.", "cell": "1.45 nm², 140 atoms before the gas, 1×1 k-points and 540 eV", "whole_molecule": {"shortest_distances_Å": {"its H to the face's O": 2.64}, "bader_charge_of_the_bound_molecule_e": 0.0, "binding_energy_eV": {"r²SCAN+rVV10": -0.07, "rev-vdW-DF2": -0.08, "optB88-vdW": -0.11, "HSE06-D3(BJ)": -0.09, "ωB97M-V": -0.09, "spread": "0.04 eV"}, "vibrations": "calculated", "desorption": {"log10_rate_constant_per_second": {"r²SCAN+rVV10": ["at once", "at once", "at once"], "rev-vdW-DF2": ["at once", "at once", "at once"], "optB88-vdW": [12.9, 12.9, 13.0], "HSE06-D3(BJ)": ["at once", "at once", 13.1], "ωB97M-V": ["at once", "at once", 13.1]}}}, "fastest_reaction_by_r²SCAN+rVV10_at_250_C": {"equation": "Ru(PhEt)(Et-chd·H)* + H₂ → RuH(PhEt)(Et-chd·H)* + H*, with that H on an atom that held the fragment, and then RuC₁₆H₂₄ leaves to the gas", "doubts": ["Some of these results are doubtful; see the notes after them."], "sort": "scission of its H–H bond across the fragment's bond to the face", "lengths_at_its_top_Å": {"H–H, parting": 0.75, "H–O, forming": 2.53, "Ru–H, forming": 3.1}, "barrier_eV": {"r²SCAN+rVV10": 0.83, "rev-vdW-DF2": 0.83, "optB88-vdW": 0.8, "HSE06-D3(BJ)": 0.71, "ωB97M-V": 0.74, "spread": "0.12 eV (14%)"}, "reaction_energy_with_the_by_product_in_the_gas_eV": {"r²SCAN+rVV10": 1.11, "rev-vdW-DF2": 1.04, "optB88-vdW": 1.51, "HSE06-D3(BJ)": 1.09, "ωB97M-V": 1.23, "spread": "0.47 eV (42%)"}, "desorption_barrier_of_the_by_product_eV": {"r²SCAN+rVV10": 1.49, "rev-vdW-DF2": 1.35, "optB88-vdW": 1.76, "HSE06-D3(BJ)": 1.61, "ωB97M-V": 1.59, "spread": "0.41 eV (28%)"}, "vibrations": "calculated and estimated", "log10_prefactor_per_second_at_250_C": 12.2, "notes_on_the_results": {"doubts": ["Its saddle is very loose, or another motion's.", "Its by-product was taken away and the rest relaxed. A short scan of any bond that held it met nothing harder than the reaction itself, but no saddle was searched for, so the rate is an upper limit.", "A path with a saddle 0.68 eV lower was passed over, for its poorer product or its other stages."]}}, "log10_rate_of_the_fastest_reaction_per_site_per_second": {"r²SCAN+rVV10": [-4.1, -2.4, -1.2], "rev-vdW-DF2": [-4.1, -2.4, -1.2], "optB88-vdW": [-3.3, -1.9], "HSE06-D3(BJ)": [-1.9, -0.7, 0.1], "ωB97M-V": [-3.2, -1.7, -0.4]}, "other_reactions": [{"equation": "Ru(PhEt)(Et-chd·H)* + H₂ → RuH(PhEt)* + Et-chd·H₂", "r²SCAN+rVV10": {"reaction_energy_with_the_by_product_in_the_gas_eV": 0.34}, "notes_on_the_results": {"doubts": ["A path with a saddle 0.34 eV lower was passed over, for its poorer product or its other stages."]}}, {"equation": "Ru(PhEt)(Et-chd·H)* + H₂ → Ru(Et-chd·H)(H₂)* + PhEt", "doubts": ["Some of these results are doubtful; see the notes after them."], "r²SCAN+rVV10": {"reaction_energy_with_the_by_product_in_the_gas_eV": 1.36}, "notes_on_the_results": {"doubts": ["Its top is a constrained structure, and no saddle."]}}]}}, "comparison": {"about": "These are calculated steps on ideal slabs, and no forecast of whether or where a film grows, even where the methods agree. A rule that we built on such steps called 22 of 50 published cases of selective deposition rightly (44%), where always saying “no selectivity” gets 25. What follows comes from the same states as the rates above. The precursor's uptake is how often an empty site gains it for at least a second. Where the bound molecule stays that long, every collision is assumed to count, less any that a calculated saddle before that state turns back. Otherwise it's the collisions times the chance of its likeliest reaction that leaves its central atom there. It has a range where a product can fall back or carry that atom off, or where the whole molecule, if it ignored its neighbours, would fill most sites but leaves within a second, as the further step that uses that state up takes a second or no time. Where r²SCAN+rVV10 has a by-product leave within that second, its calculated exit is the further step, and gives no range.", "log10_of_the_precursor's_uptake_on_TiSi₂(001)_over_that_on_SiO₂": {"r²SCAN+rVV10": ["0.0 to 4.4", "0.2 to 7.4", "0.9 to 8.5"], "rev-vdW-DF2": ["0.5 to 6.6", "1.4 to 9.2", "2.1 to 9.3"], "optB88-vdW": [0.9, "0.0 to 4.6", "0.0 to 5.8"], "spread": [5.7, 4.6, 3.5]}, "at_250_C": "By r²SCAN+rVV10, on TiSi₂(001) the precursor binds by 3.5 eV and stays, and is assumed to be taken up at every collision, which is an upper limit, as any barrier on its way in is left out. On TiSi₂(001) its bound state already has a bond far longer than in the gas, and so is partly reacted. On SiO₂ the precursor is taken up by reacting (O–H* + Ru(PhEt)(Et-chd) → O–Ru(PhEt)(Et-chd·H)*), at very roughly 10^-3 s⁻¹, or at very roughly 10^4 s⁻¹ if that product, which can fall back, is used up at once. On SiO₂ the top is approximate, so the rate is rough. On SiO₂ part of that reaction's way has no calculated top, so the rate may be too high. On SiO₂ that reaction may have an easier way than the one that is given, so the rate may be too low. Its calculated uptake is left undecided between the two by r²SCAN+rVV10 and optB88-vdW, but at least tenfold faster on TiSi₂(001) by rev-vdW-DF2."}, "run_times": {"about": "Measured hours of all the calculations that this pair draws on, most of which other records share. A card is a GPU.", "programs": ["dft", "dft", "PET-MAD-S 1.6.0", "simple-dftd3 1.7"], "r²SCAN+rVV10": {"core_hours": 2221.35, "card_hours": 0.61}, "rev-vdW-DF2": {"core_hours": 78.77}, "optB88-vdW": {"core_hours": 92.32}, "HSE06-D3(BJ)": {"core_hours": 30.07, "card_hours": 0.14}, "ωB97M-V": {"core_hours": 180.86, "card_hours": 0.37}, "searches, and other runs": {"core_hours": 428.32, "card_hours": 0.26}}}